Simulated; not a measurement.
{"formula": "VMoRhPt", "space_group": "Pmmm", "property": "orbital make-up of the electronic states", "method": {"name": "r²SCAN, with Löwdin's projections of the states", "program": "our DFT code", "known_error": "In our tests on 61 crystals, our DFT code and VASP agreed within 0.05 eV on a centre and 1 point on a share nine times in ten, but another choice of orbitals often changes a share by 10 to 60% of itself, and typically moves a centre by 0.1 eV, or by 0.3 for an early metal's d and 0.7 for a metal's p."}, "notes": ["Our DFT code projects the states on free atoms' orbitals, made orthogonal by Löwdin's method, and our own script averages over energy, so counts and shares are approximate.", "A shell's centre is the mean energy of the middle 80% of its filled states, over all its element's atoms, and its marks are the means around their 10% and 90% points. Its count includes its share of the bonds, so a formally empty shell has one too.", "Energies are from the Fermi level, and states are counted down to −12 eV, or −17 for V 3d and Mo 4d. A shell may have gaps between its marks, so its centre is a mean and needn't be a level. Weight in a distant band can pull a mark far out, and the centre too.", "Densities of states are of both spins, and are converged to about 5%, except beside narrow peaks and in dips. Those at the Fermi level are averaged over about 0.1 eV, so beside a steep edge they take in its tail.", "The rest of the states lies in shells that aren't named, such as most elements' outer s, or in no orbital, as between the atoms. Most metals' empty p shells aren't projected on, so their neighbours' counts and shares take in part of that weight.", "These states are calculated without spin–orbit coupling, which would split Pt 5d."], "structure": {"cell": {"a": 3.793, "b": 3.848, "c": 3.903}, "sites": [["V", "1a", 0, 0, 0], ["Mo", "1f", 0.5, 0.5, 0], ["Rh", "1g", 0, 0.5, 0.5], ["Pt", "1d", 0.5, 0, 0.5]], "relaxed_in": "r²SCAN", "starting_structure": "a calculated one from the Alexandria database"}, "values": {"filled_shells": {"V 3d": {"electrons_per_atom": 3.8, "centre_eV": -1.94, "lower_mark_eV": -5.1, "upper_mark_eV": -0.4}, "Mo 4d": {"electrons_per_atom": 5.2, "centre_eV": -2.77, "lower_mark_eV": -5.7, "upper_mark_eV": -0.6}, "Rh 4d": {"electrons_per_atom": 8.2, "centre_eV": -3.24, "lower_mark_eV": -5.6, "upper_mark_eV": -1.2}, "Pt 5d": {"electrons_per_atom": 8.8, "centre_eV": -4.44, "lower_mark_eV": -5.9, "upper_mark_eV": -1.8}}, "states_at_the_fermi_level_per_eV_per_atom": 0.52, "mean_states_per_eV_per_atom_in_ranges_from_the_fermi_level": {"−1.5 to 0 eV": 0.98, "−0.3 to 0 eV": 0.61, "0 to 0.3 eV": 0.53, "0 to 1.5 eV": 1.03}, "shares_at_the_fermi_level_percent": {"V 3d": 35, "Mo 4d": 31, "Rh 4d": 15, "Pt 5d": 9, "the rest": 10}, "states_at_the_fermi_level_per_eV_per_atom_of_its_element": {"V 3d": 0.74, "Mo 4d": 0.64, "Rh 4d": 0.3, "Pt 5d": 0.19}}, "ground_state": {"method": "r²SCAN", "program": "our DFT code", "energy_above_hull_meV_per_atom": 31, "magnetic_order": "none"}, "notes_on_the_results": {"notes": ["Within 1.5 eV of the Fermi level the density of states, per eV and atom and averaged over about 0.1 eV, is highest (1.38) at the lower end of that range. Within 1.5 eV of the Fermi level it is lowest (0.52) at +0.05 eV."]}, "run_times": {"this_property": ["Our DFT code, r²SCAN single point with density of states (4 atoms, 9×9×9 k-mesh, 17×17×17 k-mesh for the density of states): 39 s on 4 vCPUs (AMD EPYC)."]}}